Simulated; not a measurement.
{"formula": "CsRb3Mg2Pb2", "space_group": "Pm", "property": "electric field gradients and quadrupole couplings", "method": {"name": "r²SCAN", "program": "dft", "known_error": "In our tests on 74 crystals, 83 quadrupole couplings of various elements lay typically 10% from the measured ones, and within 25% four times in five, though small ones can be far off."}, "notes": ["The gradients are for atoms at rest. Vzz is the tensor's principal value of largest size. A coupling is the size of eQVzz/h, for the isotope's tabulated quadrupole moment Q (Stone, IAEA, INDC(NDS)-0833, 2021). A site's number counts its element's sites in the structure's order.", "Spin–orbit coupling is left out, which can move the gradients at and beside Pb. In our tests it moved some heavy elements' by next to nothing, and Bi's in Bi₂Se₃ by over half.", "We haven't compared a gradient at Pb1 and Pb2 with measurement, so the known error doesn't cover it.", "The remaining notes are on the crystal's structure and ground state.", "The ground state's two gaps alone don't show whether spin–orbit coupling has inverted the bands.", "Without spin–orbit coupling, the gap in r²SCAN of a compound of Pb, Bi or Po can be far wider than the real one, as it is in PbTe and Bi₂Te₃."], "caution": "Some of these results are doubtful; see the notes after them.", "values": {"sites": {"Cs": {"Vzz_1e21_V_per_m2": -4.53, "asymmetry": 0.11, "isotope": "133Cs", "quadrupole_coupling_size_MHz": 0.375, "highest_NQR_line_MHz": 0.08}, "Rb1": {"Vzz_1e21_V_per_m2": -2.21, "asymmetry": 0.49, "isotope": "87Rb", "quadrupole_coupling_size_MHz": 7.15, "highest_NQR_line_MHz": 3.71}, "Rb2": {"Vzz_1e21_V_per_m2": -2.48, "asymmetry": 0.14, "isotope": "87Rb", "quadrupole_coupling_size_MHz": 8.01, "highest_NQR_line_MHz": 4.02}, "Rb3": {"Vzz_1e21_V_per_m2": -2.33, "asymmetry": 0.47, "isotope": "87Rb", "quadrupole_coupling_size_MHz": 7.52, "highest_NQR_line_MHz": 3.89}, "Mg": {"Vzz_1e21_V_per_m2": -3.69, "asymmetry": 0.13, "Vzz_axis": "towards a neighbouring Pb", "isotope": "25Mg", "quadrupole_coupling_size_MHz": 17.7, "highest_NQR_line_MHz": 5.3}, "Pb1": {"Vzz_1e21_V_per_m2": 9.82, "asymmetry": 0.36}, "Pb2": {"Vzz_1e21_V_per_m2": -10.0, "asymmetry": 0.81}}}, "structure": {"cell": {"a": 7.346, "b": 6.807, "c": 7.539, "beta": 104.95}, "sites": [["Cs", "1a", 0, 0, 0], ["Rb", "1a", 0.3431, 0, 0.6662], ["Rb", "1b", 0.0752, 0.5, 0.3847], ["Rb", "1b", 0.7312, 0.5, 0.7202], ["Mg", "2c", 0.5408, 0.25, 0.1947], ["Pb", "1a", 0.7812, 0, 0.4529], ["Pb", "1b", 0.2948, 0.5, 0.9408]], "relaxed_in": "r²SCAN", "starting_structure": "a calculated one from the Open Quantum Materials Database"}, "ground_state": {"method": "r²SCAN", "program": "dft", "energy_above_hull_meV_per_atom": 3, "magnetic_order": "none"}, "notes_on_the_results": {"notes": ["Among the atoms of Mg, Vzz lies along 2 different directions.", "Where the asymmetry is near 1, Vzz's sign and axis say little."]}, "run_times": {"this_property": ["r²SCAN single point with electric field gradients (8 atoms, 120 k-points): 38 s on 4 vCPUs (Intel Xeon)."]}}